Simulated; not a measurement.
{"formula": "Tb2S3", "space_group": "Pnma", "property": "dielectric response", "method": {"name": "r²SCAN perturbation theory, at 0 K", "program": "our DFT code", "known_error": "In our tests against measurements, in r²SCAN, electronic permittivities of main-group and closed-shell compounds were typically 4% too high (65 crystals), and static ones under 20 were 4% off (85, mostly measured at room temperature), but no tested crystal had 4f in the core without being an oxide."}, "notes": ["In our tests on crystals that have gaps under 1.5 eV and no Pb or Bi, the electronic permittivity was up to 40% off.", "The indices and the reflectance, at normal incidence, hold well below the gap and above the vibrations, and the polarisability is by Clausius and Mossotti's relation. A single permittivity is a mean over directions, and the single index and the reflectance follow from the mean electronic permittivity. The principal indices are listed lowest first, and the birefringence is their spread.", "Tensors have x along a and y in the plane of a and b, and a Born tensor is that of the atom at its site's listed position, with a row for each direction of the field. An element's sites are numbered in the structure's order.", "The listed frequencies are harmonic, at Γ and transverse, with each degenerate set given once. Stability away from Γ wasn't calculated.", "The remaining notes are on the crystal's structure and ground state.", "Tb is calculated as trivalent, with its 4f electrons held in the core, so their moment and levels are left out. Its PAW file is pslibrary's, regenerated with an added f projector that was set by agreement with VASP."], "caution": "Some of these results are doubtful; see the notes after them.", "structure": {"cell": {"a": 7.329, "b": 3.901, "c": 15.232}, "sites": [["Tb", "4c", 0.1406, 0.25, 0.2046], ["Tb", "4c", 0.2659, 0.25, 0.9572], ["S", "4c", 0.0102, 0.25, 0.3924], ["S", "4c", 0.1508, 0.25, 0.7815], ["S", "4c", 0.3763, 0.25, 0.5677]], "relaxed_in": "r²SCAN", "starting_structure": "a calculated one from the Materials Project"}, "values": {"static_permittivity": 18.6, "electronic_permittivity": 7.26, "ionic_permittivity": 11.4, "refractive_index": 2.69, "principal_refractive_indices": [2.678, 2.683, 2.72], "birefringence": 0.042, "reflectance_below_the_gap": 0.21, "electronic_polarisability_Å3_per_formula_unit": 17.6, "static_permittivity_tensor": [[17.7, 0, 0], [0, 17.5, 0], [0, 0, 20.7]], "electronic_permittivity_tensor": [[7.17, 0, 0], [0, 7.2, 0], [0, 0, 7.4]], "born_charges_e": [{"site": "Tb1", "mean": 4.05, "tensor": [[3.7, 0, 0.01], [0, 4.52, 0], [-0.16, 0, 3.93]]}, {"site": "Tb2", "mean": 3.85, "tensor": [[3.82, 0, 0.11], [0, 3.77, 0], [-0.26, 0, 3.96]]}, {"site": "S1", "mean": -2.66, "tensor": [[-2.84, 0, 0.05], [0, -2.22, 0], [-0.29, 0, -2.91]]}, {"site": "S2", "mean": -2.62, "tensor": [[-2.58, 0, 0.31], [0, -3.09, 0], [0.33, 0, -2.2]]}, {"site": "S3", "mean": -2.62, "tensor": [[-2.11, 0, -0.26], [0, -2.98, 0], [-0.33, 0, -2.77]]}], "infrared_active_frequencies_cm-1": [57, 67, 77, 92, 113, 115, 144, 167, 184, 195, 198, 198, 207, 207, 219, 240, 257, 264, 294, 306, 330, 347], "permittivity_that_each_adds": [0.0, 0.34, 0.1, 0.01, 1.44, 0.11, 0.61, 0.82, 2.41, 0.0, 0.89, 0.1, 0.4, 2.29, 1.53, 0.16, 0.02, 0.03, 0.01, 0.1, 0.01, 0.0], "other_optical_frequencies_cm-1": [44, 49, 55, 78, 78, 79, 84, 85, 89, 92, 99, 126, 142, 143, 195, 197, 201, 202, 208, 221, 225, 226, 229, 233, 235, 235, 243, 247, 248, 254, 260, 297, 300, 313, 347], "highest_polar_longitudinal_frequency_cm-1": 347}, "ground_state": {"method": "r²SCAN", "program": "our DFT code", "energy_above_hull_meV_per_atom": 5, "magnetic_order_without_4f_moments": "none"}, "notes_on_the_results": {"notes": ["The least direct gap is only 1.06 eV in r²SCAN, whose gaps are usually too narrow, so the electronic permittivity and the figures that grow with it may be too large. In our tests r²SCAN's ε∞ was 7% above measurement in GaAs, but 29% in Cu₂O, whose band edge has d states.", "Of the 11.4 that the ions add to the mean permittivity, 2.41 comes from the vibration at 184 cm⁻¹ (kinetic energy 79% S and 21% Tb), 2.29 from that at 207 cm⁻¹ (80% S and 20% Tb) and 1.53 from that at 219 cm⁻¹ (81% S and 19% Tb). The lowest vibration that adds 0.1 or more is at 67 cm⁻¹ (91% Tb), and adds 0.34. The polar vibrations' mean frequency, weighted by what each adds and taken over inverse squares, is 156 cm⁻¹.", "The lowest optical vibration's kinetic energy is 90% Tb and 10% S, and the highest one's 99% S.", "The structure's symmetry forbids piezoelectricity.", "The remaining notes are on the crystal's structure and ground state.", "The crystal lies 5 meV per atom above another structure of this formula, one from the Materials Project in space group Pnma too but with its atoms arranged differently.", "At its size, the gap in r²SCAN is typically 20 to 40% too narrow, by our tests, and can be under half the real one."]}, "run_times": {"this_property": ["Our DFT code, r²SCAN DFPT Γ-point phonons, permittivity and Born charges with their ground state (20 atoms, 48 k-points, 384-point k-mesh for the field's response in a reduced basis): 16 min on 16 vCPUs (Intel Xeon)."]}}